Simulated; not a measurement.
{"formula": "HfNiPdSn", "space_group": "F-43m", "property": "optical response and colour of a metal", "method": {"name": "r²SCAN", "program": "dft", "known_error": "In our tests on 21 metals, its reflectance near 633 nm missed the measured one by 4 percentage points in the median, but by 19 to 28 in copper, TiN and AuAl₂, and in an earlier test by 38 in VN."}, "notes": ["The spectrum is that of independent particles, without local fields or spin–orbit coupling. The free electrons' damping isn't calculated, but taken as 0.1 eV. The transitions between bands are smeared by 0.1 eV, and their lifetimes, which would smooth peaks and dips, are left out.", "A reflectance is a flat surface's at normal incidence, and the colour is that of its mirror reflection in daylight. They and ε are means over polarisations. The film is free-standing and has that mean ε, and the sunlight is AM1.5G. The sphere is far smaller than the wavelength, and a value for a range is a mean over photon energy. The dip is the lowest clear local minimum from 390 to 750 nm, and its place is only rough.", "The lowest plasmon is taken as the first energy at which ε₁ rises through zero with an ε₂ under 2, or under 5 if that zero is sharp. The strongest peak of energy loss can lie far higher. Over 8 eV ε₁ often grazes zero, so the plasmon can be many eV wide, and another zero could have counted. Its energy hasn't been tested against measurement."], "values": {"unscreened_plasma_energy_of_free_electrons_eV": 4.15, "lowest_plasmon_eV": 14.27, "interband_onset_eV": null, "reflectance_percent": {"450 nm": 43, "550 nm": 44, "633 nm": 51, "650 nm": 50}, "permittivity_at_633_nm": {"ε1": 4.6, "ε2": 20}, "dip_in_reflectance": {"wavelength_nm": 490, "reflectance_percent": 40}, "interband_ε2": {"0.5 eV": 19, "0.75 eV": 15, "1 eV": 23, "1.25 eV": 23, "1.5 eV": 18, "2 eV": 19, "3 eV": 14, "5 eV": 14}, "colour_CIELAB": {"L*": 73, "a*": 6, "b*": 3, "C*": 6}, "sunlight_absorbed_by_an_opaque_piece_percent": 51, "daylight_through_a_10_nm_film_percent": 30, "absorption_of_a_small_sphere_in_water_um2_per_um3": {"400 to 700 nm": 13, "700 to 1350 nm": 5.8}, "mean_interband_ε2_from_800_to_2500_nm": 20}, "structure": {"cell": {"a": 6.41}, "sites": [["Hf", "4a", 0, 0, 0], ["Ni", "4c", 0.25, 0.25, 0.25], ["Pd", "4d", 0.75, 0.75, 0.75], ["Sn", "4b", 0.5, 0.5, 0.5]], "relaxed_in": "r²SCAN", "starting_structure": "a calculated one from the Alexandria database"}, "ground_state": {"method": "r²SCAN", "program": "dft", "energy_above_hull_meV_per_atom": 124, "magnetic_order": "none"}, "notes_on_the_results": {"notes": ["The mean ε₁ first rises through zero at 0.80 eV, but with an ε₂ of 19 that is too damped to count as a plasmon. The lowest zero that is sharp, or has little loss, is the plasmon at 14.27 eV.", "Up to 8 eV, the mean ε₂ of the transitions between bands has local peaks of 24 at 1.1 eV, 16 at 2.9 eV, 17 at 4.1 eV and 9.8 at 7.0 eV. It is already over 1 at 0.3 eV, the lowest energy that is looked at, so no onset is given. A clear window, in which it stays under 1 just above the plasmon, is looked for only where the plasmon lies under 5 eV.", "The absorption of a small sphere of it in water has no strong, clear peak between 0.5 and 5 eV, but rises to 37 μm² per μm³ by 5 eV. The sphere's plasmon needs ε₁ near −3.5 and a small ε₂."]}, "run_times": {"this_property": ["r²SCAN single point with independent-particle optics (4 atoms, 1,024 k-points, 75 bands, k·p interpolation between the k-points): 37 s on 4 vCPUs (AMD EPYC)."]}}